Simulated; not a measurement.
{"formula": "ScAs", "space_group": "Fm-3m", "property": "phonon-limited electrical resistivity", "method": {"name": "Harmonic phonons and their coupling to the electrons by linear response in r²SCAN, without spin–orbit coupling, and then the Boltzmann equation, whose result our own script scales to the converged plasma energy", "program": "dft", "known_error": "In our tests it gave 0.35 to 1.6 times the measured resistivities of 37 compounds, and typically 0.85 times."}, "notes": ["The mesh of phonons stands for a supercell 15 Å wide. The electrons' smearing of 0.4 eV, with which the phonons were calculated, can hide a weak charge-density wave. For the sums over the Fermi surface, the phonons and their coupling were interpolated onto a much denser mesh.", "The wire is a square one along an edge of the cubic cell, whose walls scatter every electron diffusely. Wires in other directions may differ: in our two tests on cubic metals, they gave up to 7% more in NiAl, and about twice as much in ReO₃.", "In our tests on 20 superconductors, λ in r²SCAN was typically 1.5 times the value inferred from experiment."], "caution": "Some of these results are doubtful; see the notes after them.", "values": {"resistivity_300K_microohm_cm": 18, "resistivity_rise_300K_percent_per_K": 0.39, "resistivity_77K_microohm_cm": 1.8, "resistivity_of_8nm_wire_along_best_of_three_axes_300K_microohm_cm": 68, "current_weighted_mean_free_path_300K_nm": 30, "drude_lifetime_300K_fs": 40, "electronic_thermal_conductivity_by_wiedemann_franz_300K_W_per_m_K": 41, "plasma_energy_eV": 2.6, "root_mean_square_fermi_speed_1e6_m_per_s": 0.71, "states_of_both_spins_at_fermi_level_per_eV_per_atom": 0.11, "electron_phonon_coupling_lambda": 0.1, "transport_electron_phonon_coupling": 0.11, "phonon_energy_below_which_half_of_the_transport_coupling_lies_meV": 28, "phonon_energy_below_which_half_of_the_resistivity_at_77K_lies_meV": 27}, "measured": ["Measured: resistivity 219 μΩ cm (powder, 300 K, four-lead)."], "structure": {"cell": {"a": 5.475}, "sites": [["Sc", "4a", 0, 0, 0], ["As", "4b", 0.5, 0.5, 0.5]], "relaxed_in": "r²SCAN", "starting_structure": "a measured one from the Crystallography Open Database"}, "ground_state": {"method": "r²SCAN", "program": "dft", "energy_above_hull_meV_per_atom": 0, "magnetic_order": "none"}, "notes_on_the_results": {"notes": ["In μΩ cm, the resistivity is 1207 times the transport coupling, λ_tr, over the square of the plasma energy in eV, times 0.92 for how fully 300 K excites the phonons, and times 0.99 for the rest: the current favours the states that scatter least, and the bands change within kT of the Fermi level. The rise with temperature and the value at 77 K are by Ziman's formula, which at 77 K lay 10 to 80% above the full Boltzmann equation in our tests.", "The mean free path isn't scaled to the converged plasma energy, and its convergence with the mesh for the Fermi surface wasn't checked. With an eighth of the points on the mesh for the Fermi surface, the resistivity comes out 2% lower, and the wire's differs by 7%. The full mesh's density of states is within 3% of the converged one. The phonons' own mesh wasn't refined."]}, "run_times": {"this_property": ["r²SCAN single point (2 atoms, 6×6×6 k-mesh): 4 s on 4 vCPUs (AMD EPYC).", "r²SCAN relaxation, 2 runs (2 atoms, 2 steps): 3 s (13×13×13 k-mesh) and 7 s (17×17×17 k-mesh) on 4 vCPUs.", "r²SCAN DFPT electron–phonon coupling with its ground state, Boltzmann resistivity and Eliashberg equations (2 atoms, 12×12×12 k-mesh, 4×4×4 q-mesh, 30×30×30 fine k- and q-mesh): 7.0 min on 16 vCPUs (AMD EPYC).", "Together these used 1.9 vCPU-hours."]}}